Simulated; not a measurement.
{"material": "amorphous P₀.₇Ti₀.₃O₂.₃₅ on Ge₇Sn", "family": "amorphous insulators on silicon, germanium and other cubic channels", "design": {"channel": "Ge7Sn", "host": "P", "guest": "Ti", "share": 0.3, "nitrogen": 0}, "what": "one periodic stack of amorphous P₀.₇Ti₀.₃O₂.₃₅ and Ge₇Sn(001), with two interfaces", "formula": "Sn12Ti12Ge76O110P28", "method": "A stack is periodic, with two abrupt interfaces on Ge₇Sn(001), and has no native oxide, interlayer, hydrogen or fixed charge. The insulator has just enough extra anions to take the electrons of the faces' cut bonds. The channel is an unstrained, ordered cell of eight atoms, and not a random alloy. The insulator was melted and quenched between the faces by the learned potential PET-MAD, with every mass set to 25 u, under restraints that keep the channel whole, its back bonds free of anions, the anions apart and the film unpolarised. Then r²SCAN relaxed it for up to about eight steps at one k-point, with the channel's inner planes held, and lined up the two sides by the potentials at their atoms. The insulator's edges are medians over 6 cells of the glass alone, which PET-MAD quenched and r²SCAN relaxed. They are from PBE0 with 1/ε∞ of exact exchange, in one snapshot of PET-MAD's zero-point and 300 K vibrations. The channel's edges are HSE06's at r²SCAN's lattice, with the valence edge raised as spin–orbit coupling raises r²SCAN's. The code is our DFT code, but for the channel's lattice and spin–orbit shift and the glass's ε∞, which are VASP's.", "check_against_measurements": {"summary": "This method failed its check, against internal photoemission from one group on 12 channels and photoemission from seven groups on silicon. Between channels, a change in the insulator's conduction edge over the channel's valence edge was 0.68 eV off (root mean square), where 0.5 was allowed and predicting no change gives 0.70. A change of insulator was 0.69 eV off for electrons, against 0.64, and 0.87 for holes, against 0.92. Without silica, both were about twice as far off as predicting no change. Against internal photoemission, the conduction edges of insulators other than silica lay 0.5 eV too low on silicon, on average, and 0.5 eV too high on germanium. Barriers for holes were 0.7 eV too high on average, and Al₂O₃'s and HfO₂'s on silicon 0.9 to 2.3 eV too high. Nine of the alloy channels weren't compared, SiGe among them. The channel's gap, which the barrier for electrons subtracts, is unchecked, as are the density, the permittivity and the bonds.", "properties": {}}, "caveats": ["The potential feels no long-range field, and it sets where the ions near the interface end up, and so the interface's dipole. Melting eight pairs again in r²SCAN moved their mean barriers by up to 0.7 eV, and the standard errors leave that out.", "A stack has a gap if r²SCAN gives it over 0.3 eV at its one k-point. The others are averaged in, and the mean is unsound if they are the majority.", "By our own rule, a cell is partly crystallised if its cations' strongest Bragg peak is over half a perfect crystal's. Glassy ones have 0.15 to 0.4 of it, and some lie between.", "The hybrid's gaps of these glasses can miss those of real films by about 2 eV either way. Silica's is 9.9 eV against a measured 8.9 (Afanas'ev and Stesmans, 2000)."], "caution": "Some of these results are doubtful; see the notes after them.", "this_stack": {"electron_barrier_ev": 2.14, "hole_barrier_ev": 4.025, "r2scan_gap_at_one_k_point_ev": 0.375}, "mean_of_all_stacks": {"electron_barrier_ev": null, "hole_barrier_ev": null, "percent_with_a_gap": 40.0}, "partly_crystallised": false, "strongest_bragg_peak_of_the_cations": 0.304, "mean_atom_of_the_channel_faces": {"bonds_to_insulator_anions": 2.125, "bonds_to_insulator_cations": 0.0, "bonds_along_the_face": 0.0, "share_with_under_four_bonds": 0.0}, "largest_force_left_ev_angstrom": 0.306, "quench_ps": 14.4, "structure_from_learned_potential": {"lattice_angstrom": [[11.592, 0.0, 0.0], [0.0, 11.592, 0.0], [0.0, 0.0, 34.417]], "sites_fractional": [["Ge", 0.0391, 0.0286, 0.423], ["Ge", 0.2235, 0.2462, 0.4146], ["Ge", 0.0569, 0.5332, 0.4269], ["Ge", 0.2473, 0.7521, 0.4171], ["Ge", 0.4624, 0.9426, 0.4259], ["Ge", 0.7421, 0.2631, 0.42], ["Ge", 0.521, 0.4952, 0.4189], ["Ge", 0.7199, 0.6984, 0.429], ["Ge", 0.1161, 0.3829, 0.3761], ["Sn", 0.3849, 0.1201, 0.3844], ["Ge", 0.1279, 0.8825, 0.3789], ["Sn", 0.3752, 0.6147, 0.3783], ["Ge", 0.6292, 0.3745, 0.3742], ["Sn", 0.8752, 0.1215, 0.3821], ["Ge", 0.6219, 0.8554, 0.3854], ["Sn", 0.8849, 0.619, 0.3844], ["Ge", 0.9962, 0.253, 0.3363], ["Ge", 0.2526, 0.0014, 0.3371], ["Ge", 0.0022, 0.7564, 0.3386], ["Ge", 0.2444, 0.4929, 0.3347], ["Ge", 0.5028, 0.2505, 0.3368], ["Ge", 0.741, 0.9898, 0.3404], ["Ge", 0.5039, 0.7499, 0.337], ["Ge", 0.7541, 0.5001, 0.3364], ["Ge", 0.125, 0.125, 0.2961], ["Ge", 0.375, 0.375, 0.2961], ["Ge", 0.125, 0.625, 0.2961], ["Ge", 0.375, 0.875, 0.2961], ["Ge", 0.625, 0.125, 0.2961], ["Ge", 0.875, 0.375, 0.2961], ["Ge", 0.625, 0.625, 0.2961], ["Ge", 0.875, 0.875, 0.2961], ["Ge", 0.0041, 0.9959, 0.2554], ["Ge", 0.2459, 0.2541, 0.2554], ["Ge", 0.0041, 0.4959, 0.2554], ["Ge", 0.2459, 0.7541, 0.2554], ["Ge", 0.5041, 0.9959, 0.2554], ["Ge", 0.7459, 0.2541, 0.2554], ["Ge", 0.5041, 0.4959, 0.2554], ["Ge", 0.7459, 0.7541, 0.2554], ["Ge", 0.125, 0.375, 0.2119], ["Sn", 0.375, 0.125, 0.2119], ["Ge", 0.125, 0.875, 0.2119], ["Sn", 0.375, 0.625, 0.2119], ["Ge", 0.625, 0.375, 0.2119], ["Sn", 0.875, 0.125, 0.2119], ["Ge", 0.625, 0.875, 0.2119], ["Sn", 0.875, 0.625, 0.2119], ["Ge", 0.0041, 0.2541, 0.1684], ["Ge", 0.2459, 0.9959, 0.1684], ["Ge", 0.0041, 0.7541, 0.1684], ["Ge", 0.2459, 0.4959, 0.1684], ["Ge", 0.5041, 0.2541, 0.1684], ["Ge", 0.7459, 0.9959, 0.1684], ["Ge", 0.5041, 0.7541, 0.1684], ["Ge", 0.7459, 0.4959, 0.1684], ["Ge", 0.125, 0.125, 0.1277], ["Ge", 0.375, 0.375, 0.1277], ["Ge", 0.125, 0.625, 0.1277], ["Ge", 0.375, 0.875, 0.1277], ["Ge", 0.625, 0.125, 0.1277], ["Ge", 0.875, 0.375, 0.1277], ["Ge", 0.625, 0.625, 0.1277], ["Ge", 0.875, 0.875, 0.1277], ["Ge", 0.0165, 0.9858, 0.0871], ["Ge", 0.2395, 0.2618, 0.0872], ["Ge", 0.9959, 0.509, 0.0869], ["Ge", 0.2515, 0.751, 0.0848], ["Ge", 0.497, 0.0031, 0.0856], ["Ge", 0.7556, 0.2468, 0.0881], ["Ge", 0.5068, 0.4941, 0.0855], ["Ge", 0.7469, 0.757, 0.0841], ["Ge", 0.1185, 0.3889, 0.0469], ["Sn", 0.3781, 0.1518, 0.0414], ["Ge", 0.1178, 0.855, 0.04], ["Sn", 0.3802, 0.6187, 0.0388], ["Ge", 0.6428, 0.376, 0.047], ["Sn", 0.8987, 0.1278, 0.0451], ["Ge", 0.6212, 0.8816, 0.0433], ["Sn", 0.8984, 0.6546, 0.0366], ["Ge", 0.9926, 0.2871, 0.0002], ["Ge", 0.2435, 0.0148, 0.9958], ["Ge", 0.023, 0.6748, 0.9685], ["Ge", 0.2331, 0.4954, 0.9983], ["Ge", 0.5452, 0.2477, 0.9985], ["Ge", 0.7362, 0.0265, 0.0074], ["Ge", 0.5162, 0.7517, 0.9964], ["Ge", 0.7805, 0.4778, 0.0053], ["Ti", 0.9445, 0.7876, 0.7285], ["P", 0.2643, 0.0162, 0.8831], ["Ti", 0.6822, 0.4912, 0.5498], ["O", 0.396, 0.3843, 0.8607], ["P", 0.6881, 0.6679, 0.7424], ["O", 0.935, 0.5817, 0.9383], ["O", 0.979, 0.9796, 0.4661], ["O", 0.8707, 0.3687, 0.9862], ["O", 0.2279, 0.2386, 0.6395], ["O", 0.0524, 0.7896, 0.7643], ["O", 0.6122, 0.2415, 0.8094], ["O", 0.0597, 0.2795, 0.9533], ["Ti", 0.6174, 0.0957, 0.7901], ["O", 0.3359, 0.42, 0.5114], ["O", 0.908, 0.6785, 0.8712], ["O", 0.1826, 0.3054, 0.5647], ["O", 0.6109, 0.9319, 0.7602], ["Ti", 0.5362, 0.3598, 0.8313], ["O", 0.2487, 0.1892, 0.7812], ["Ti", 0.661, 0.0437, 0.8864], ["O", 0.4366, 0.8054, 0.9529], ["O", 0.2487, 0.1271, 0.9044], ["O", 0.8255, 0.3234, 0.8346], ["O", 0.5616, 0.9607, 0.9248], ["O", 0.2254, 0.5516, 0.7063], ["Ti", 0.2082, 0.2658, 0.9416], ["O", 0.825, 0.518, 0.5097], ["O", 0.7258, 0.3182, 0.5309], ["O", 0.2529, 0.3717, 0.7453], ["P", 0.9244, 0.4026, 0.8563], ["O", 0.6189, 0.7604, 0.7131], ["O", 0.6086, 0.1381, 0.5178], ["O", 0.4435, 0.1336, 0.6119], ["P", 0.8164, 0.6584, 0.5153], ["P", 0.3961, 0.4458, 0.5539], ["O", 0.3516, 0.8465, 0.4429], ["O", 0.602, 0.3492, 0.8821], ["O", 0.4463, 0.8847, 0.711], ["O", 0.9362, 0.9279, 0.6948], ["O", 0.6901, 0.4838, 0.9623], ["O", 0.0527, 0.9702, 0.6082], ["O", 0.6391, 0.6906, 0.9717], ["O", 0.4172, 0.3343, 0.7887], ["P", 0.084, 0.0575, 0.5799], ["O", 0.974, 0.2774, 0.8738], ["O", 0.0295, 0.1844, 0.5951], ["O", 0.279, 0.3843, 0.966], ["O", 0.6972, 0.1826, 0.9165], ["O", 0.8596, 0.7948, 0.9538], ["O", 0.8024, 0.098, 0.6882], ["O", 0.6317, 0.2061, 0.5851], ["O", 0.7024, 0.6576, 0.5378], ["O", 0.2162, 0.0848, 0.576], ["O", 0.8044, 0.1202, 0.5484], ["O", 0.5209, 0.4721, 0.5425], ["O", 0.4221, 0.6147, 0.8104], ["P", 0.2702, 0.4167, 0.8589], ["O", 0.6912, 0.5544, 0.7252], ["O", 0.6114, 0.9901, 0.6011], ["O", 0.0074, 0.1325, 0.6745], ["P", 0.0569, 0.3119, 0.5764], ["P", 0.4417, 0.9293, 0.937], ["O", 0.5147, 0.1518, 0.8873], ["O", 0.3616, 0.9351, 0.8997], ["O", 0.9624, 0.9474, 0.9148], ["O", 0.0403, 0.375, 0.6161], ["P", 0.7019, 0.1988, 0.5461], ["O", 0.2703, 0.3572, 0.448], ["P", 0.8855, 0.1747, 0.7682], ["Ti", 0.9111, 0.0721, 0.5036], ["O", 0.605, 0.6833, 0.7788], ["O", 0.625, 0.1197, 0.9922], ["O", 0.5872, 0.7036, 0.8513], ["P", 0.6348, 0.5887, 0.941], ["P", 0.5574, 0.6303, 0.8188], ["O", 0.8013, 0.3689, 0.45], ["O", 0.6307, 0.1746, 0.4454], ["O", 0.4807, 0.4032, 0.4579], ["O", 0.138, 0.1391, 0.4376], ["O", 0.0193, 0.4502, 0.468], ["P", 0.3275, 0.8758, 0.7366], ["P", 0.9308, 0.0565, 0.6986], ["O", 0.2579, 0.5498, 0.8554], ["P", 0.2985, 0.6563, 0.827], ["O", 0.5226, 0.2867, 0.9474], ["O", 0.6199, 0.1478, 0.7264], ["P", 0.582, 0.2458, 0.9093], ["O", 0.5217, 0.5682, 0.924], ["O", 0.7545, 0.0255, 0.4789], ["Ti", 0.1436, 0.6678, 0.7424], ["P", 0.8897, 0.2058, 0.8465], ["O", 0.8064, 0.0048, 0.9606], ["P", 0.8392, 0.9051, 0.9331], ["O", 0.9757, 0.3492, 0.5453], ["O", 0.7919, 0.7175, 0.4736], ["O", 0.0341, 0.0519, 0.5386], ["O", 0.9573, 0.0819, 0.7427], ["O", 0.7327, 0.6256, 0.9107], ["Ti", 0.902, 0.3789, 0.4926], ["O", 0.1341, 0.9768, 0.9571], ["P", 0.8633, 0.6021, 0.901], ["O", 0.6123, 0.5966, 0.4418], ["O", 0.4004, 0.3203, 0.5721], ["O", 0.2822, 0.0271, 0.8402], ["Ti", 0.3035, 0.212, 0.5926], ["O", 0.5383, 0.9928, 0.4703], ["O", 0.6344, 0.9594, 0.688], ["O", 0.0212, 0.6839, 0.704], ["O", 0.3853, 0.009, 0.9669], ["P", 0.6366, 0.0798, 0.4774], ["O", 0.0901, 0.7751, 0.9316], ["O", 0.2254, 0.6449, 0.7904], ["O", 0.7605, 0.9126, 0.898], ["O", 0.3269, 0.5293, 0.5748], ["O", 0.9233, 0.2112, 0.4854], ["O", 0.8006, 0.7355, 0.7497], ["O", 0.3978, 0.2183, 0.485], ["O", 0.1031, 0.3665, 0.6955], ["O", 0.1492, 0.5881, 0.9689], ["Ti", 0.0861, 0.2686, 0.654], ["P", 0.5713, 0.1051, 0.6107], ["Ti", 0.3215, 0.0394, 0.7867], ["O", 0.9602, 0.173, 0.8086], ["O", 0.2973, 0.7608, 0.85], ["O", 0.9227, 0.7099, 0.5299], ["O", 0.7797, 0.1049, 0.7792], ["O", 0.2699, 0.9949, 0.7334], ["O", 0.3628, 0.873, 0.7793], ["P", 0.0853, 0.9037, 0.9248], ["O", 0.8804, 0.286, 0.749], ["O", 0.2619, 0.7751, 0.7207], ["P", 0.1599, 0.452, 0.7241], ["O", 0.1526, 0.9353, 0.8866], ["O", 0.2012, 0.365, 0.8909], ["P", 0.6658, 0.093, 0.6913], ["O", 0.0776, 0.5075, 0.7525], ["O", 0.8252, 0.1083, 0.8624], ["P", 0.5774, 0.884, 0.7221], ["O", 0.7198, 0.4738, 0.5942], ["O", 0.8531, 0.4647, 0.888], ["O", 0.156, 0.645, 0.4411], ["O", 0.2321, 0.1647, 0.9843], ["P", 0.2907, 0.3126, 0.7838], ["O", 0.0058, 0.4673, 0.8333], ["O", 0.2207, 0.3702, 0.8179], ["O", 0.5971, 0.5014, 0.8177], ["O", 0.6219, 0.1488, 0.6534], ["O", 0.6259, 0.0203, 0.8366], ["P", 0.3744, 0.3403, 0.4773], ["O", 0.4572, 0.0913, 0.7819]]}, "structure_after_r2scan": {"lattice_angstrom": [[11.592, 0.0, 0.0], [0.0, 11.592, 0.0], [0.0, 0.0, 34.417]], "sites_fractional": [["Ge", 0.0381, 0.0256, 0.4217], ["Ge", 0.2247, 0.2421, 0.4187], ["Ge", 0.056, 0.5318, 0.4266], ["Ge", 0.2468, 0.7484, 0.4172], ["Ge", 0.4589, 0.9392, 0.4256], ["Ge", 0.7381, 0.257, 0.4175], ["Ge", 0.5145, 0.4833, 0.4211], ["Ge", 0.7098, 0.692, 0.4304], ["Ge", 0.1223, 0.3801, 0.3783], ["Sn", 0.3823, 0.1185, 0.385], ["Ge", 0.1277, 0.8791, 0.3789], ["Sn", 0.3752, 0.6091, 0.3798], ["Ge", 0.6248, 0.3725, 0.3742], ["Sn", 0.8765, 0.1195, 0.3811], ["Ge", 0.617, 0.849, 0.3863], ["Sn", 0.8808, 0.6192, 0.3868], ["Ge", 0.9986, 0.2549, 0.3366], ["Ge", 0.2505, 0.9995, 0.3369], ["Ge", 0.9997, 0.7547, 0.3386], ["Ge", 0.2442, 0.4913, 0.3347], ["Ge", 0.5003, 0.2481, 0.3361], ["Ge", 0.7393, 0.9869, 0.3402], ["Ge", 0.5017, 0.7459, 0.337], ["Ge", 0.753, 0.4993, 0.3368], ["Ge", 0.125, 0.125, 0.2961], ["Ge", 0.375, 0.375, 0.2961], ["Ge", 0.125, 0.625, 0.2961], ["Ge", 0.375, 0.875, 0.2961], ["Ge", 0.625, 0.125, 0.2961], ["Ge", 0.875, 0.375, 0.2961], ["Ge", 0.625, 0.625, 0.2961], ["Ge", 0.875, 0.875, 0.2961], ["Ge", 0.0041, 0.9959, 0.2554], ["Ge", 0.2459, 0.2541, 0.2554], ["Ge", 0.0041, 0.4959, 0.2554], ["Ge", 0.2459, 0.7541, 0.2554], ["Ge", 0.5041, 0.9959, 0.2554], ["Ge", 0.7459, 0.2541, 0.2554], ["Ge", 0.5041, 0.4959, 0.2554], ["Ge", 0.7459, 0.7541, 0.2554], ["Ge", 0.125, 0.375, 0.2119], ["Sn", 0.375, 0.125, 0.2119], ["Ge", 0.125, 0.875, 0.2119], ["Sn", 0.375, 0.625, 0.2119], ["Ge", 0.625, 0.375, 0.2119], ["Sn", 0.875, 0.125, 0.2119], ["Ge", 0.625, 0.875, 0.2119], ["Sn", 0.875, 0.625, 0.2119], ["Ge", 0.0041, 0.2541, 0.1684], ["Ge", 0.2459, 0.9959, 0.1684], ["Ge", 0.0041, 0.7541, 0.1684], ["Ge", 0.2459, 0.4959, 0.1684], ["Ge", 0.5041, 0.2541, 0.1684], ["Ge", 0.7459, 0.9959, 0.1684], ["Ge", 0.5041, 0.7541, 0.1684], ["Ge", 0.7459, 0.4959, 0.1684], ["Ge", 0.125, 0.125, 0.1277], ["Ge", 0.375, 0.375, 0.1277], ["Ge", 0.125, 0.625, 0.1277], ["Ge", 0.375, 0.875, 0.1277], ["Ge", 0.625, 0.125, 0.1277], ["Ge", 0.875, 0.375, 0.1277], ["Ge", 0.625, 0.625, 0.1277], ["Ge", 0.875, 0.875, 0.1277], ["Ge", 0.011, 0.9913, 0.0884], ["Ge", 0.2425, 0.2574, 0.0873], ["Ge", 0.9965, 0.5104, 0.0861], ["Ge", 0.2453, 0.7524, 0.0848], ["Ge", 0.4973, 0.0023, 0.0868], ["Ge", 0.7489, 0.2522, 0.0882], ["Ge", 0.4993, 0.4972, 0.0857], ["Ge", 0.7475, 0.7571, 0.0837], ["Ge", 0.1155, 0.3809, 0.0479], ["Sn", 0.3697, 0.1335, 0.0412], ["Ge", 0.1033, 0.8555, 0.0433], ["Sn", 0.3637, 0.6121, 0.0365], ["Ge", 0.6308, 0.3783, 0.047], ["Sn", 0.8884, 0.1277, 0.0456], ["Ge", 0.6132, 0.8766, 0.0438], ["Sn", 0.917, 0.6738, 0.036], ["Ge", 0.9801, 0.2885, 0.0022], ["Ge", 0.2256, 0.0067, 0.9979], ["Ge", 0.0073, 0.6437, 0.9633], ["Ge", 0.2213, 0.476, 0.9956], ["Ge", 0.531, 0.243, 0.9999], ["Ge", 0.7234, 0.0254, 0.0105], ["Ge", 0.4994, 0.7524, 0.9974], ["Ge", 0.7726, 0.4925, 0.0102], ["Ti", 0.9098, 0.769, 0.7196], ["P", 0.2414, 0.002, 0.8814], ["Ti", 0.6898, 0.4933, 0.5526], ["O", 0.3739, 0.3752, 0.86], ["P", 0.6467, 0.6531, 0.7376], ["O", 0.9059, 0.5659, 0.9332], ["O", 0.9717, 0.9771, 0.4642], ["O", 0.8607, 0.3773, 0.9943], ["O", 0.2208, 0.231, 0.6298], ["O", 0.0093, 0.7652, 0.758], ["O", 0.5876, 0.2222, 0.8079], ["O", 0.0323, 0.2908, 0.953], ["Ti", 0.5891, 0.0754, 0.789], ["O", 0.3395, 0.4544, 0.5122], ["O", 0.8686, 0.6845, 0.8702], ["O", 0.1692, 0.3258, 0.5586], ["O", 0.5721, 0.9166, 0.7569], ["Ti", 0.5127, 0.3415, 0.8308], ["O", 0.218, 0.1758, 0.7762], ["Ti", 0.6443, 0.0375, 0.885], ["O", 0.4192, 0.8098, 0.9547], ["O", 0.2184, 0.1133, 0.9017], ["O", 0.7964, 0.3342, 0.8249], ["O", 0.5477, 0.953, 0.9227], ["O", 0.1999, 0.5346, 0.7015], ["Ti", 0.1752, 0.2495, 0.9408], ["O", 0.8136, 0.5202, 0.5059], ["O", 0.7233, 0.3211, 0.5303], ["O", 0.2309, 0.3716, 0.7471], ["P", 0.8929, 0.412, 0.8479], ["O", 0.568, 0.744, 0.7114], ["O", 0.6061, 0.1427, 0.5152], ["O", 0.4314, 0.1447, 0.5995], ["P", 0.8172, 0.6591, 0.5138], ["P", 0.3985, 0.4834, 0.5547], ["O", 0.3473, 0.846, 0.443], ["O", 0.5854, 0.3409, 0.881], ["O", 0.4072, 0.8802, 0.7066], ["O", 0.9128, 0.9161, 0.6897], ["O", 0.6817, 0.4839, 0.9662], ["O", 0.085, 0.9876, 0.608], ["O", 0.6219, 0.6883, 0.9738], ["O", 0.3908, 0.3116, 0.789], ["P", 0.0912, 0.0625, 0.574], ["O", 0.9438, 0.2859, 0.8643], ["O", 0.0258, 0.1877, 0.5883], ["O", 0.2636, 0.3525, 0.9676], ["O", 0.6803, 0.1727, 0.9164], ["O", 0.8354, 0.7894, 0.953], ["O", 0.771, 0.0769, 0.6818], ["O", 0.6307, 0.2053, 0.5835], ["O", 0.7265, 0.6583, 0.5464], ["O", 0.2129, 0.1045, 0.5619], ["O", 0.8003, 0.1202, 0.5468], ["O", 0.5273, 0.4844, 0.5449], ["O", 0.3908, 0.6, 0.8029], ["P", 0.2466, 0.4028, 0.8577], ["O", 0.6393, 0.5377, 0.722], ["O", 0.5905, 0.9883, 0.5936], ["O", 0.9769, 0.1221, 0.6676], ["P", 0.0466, 0.3201, 0.573], ["P", 0.4255, 0.9311, 0.9362], ["O", 0.4975, 0.1477, 0.8868], ["O", 0.3463, 0.9307, 0.898], ["O", 0.9659, 0.9444, 0.9259], ["O", 0.0342, 0.3701, 0.6153], ["P", 0.6993, 0.2001, 0.5439], ["O", 0.2608, 0.3431, 0.4574], ["P", 0.8443, 0.1589, 0.761], ["Ti", 0.9055, 0.0692, 0.5014], ["O", 0.5868, 0.6719, 0.7789], ["O", 0.6186, 0.1207, 0.9928], ["O", 0.5444, 0.6769, 0.8504], ["P", 0.6146, 0.581, 0.9452], ["P", 0.524, 0.6119, 0.8153], ["O", 0.7928, 0.3612, 0.4493], ["O", 0.6236, 0.1703, 0.4427], ["O", 0.4731, 0.3833, 0.4595], ["O", 0.1358, 0.1334, 0.439], ["O", 0.0119, 0.4489, 0.4676], ["P", 0.2884, 0.8662, 0.732], ["P", 0.9026, 0.0453, 0.6917], ["O", 0.2312, 0.5342, 0.85], ["P", 0.2677, 0.6403, 0.8209], ["O", 0.5129, 0.2815, 0.9479], ["O", 0.5907, 0.1294, 0.7224], ["P", 0.5667, 0.2392, 0.9094], ["O", 0.4977, 0.5537, 0.9327], ["O", 0.7494, 0.0255, 0.477], ["Ti", 0.1083, 0.6502, 0.7366], ["P", 0.8571, 0.2152, 0.8377], ["O", 0.8009, 0.002, 0.9654], ["P", 0.8329, 0.9066, 0.9364], ["O", 0.9571, 0.3612, 0.5455], ["O", 0.7591, 0.7248, 0.4776], ["O", 0.0221, 0.0338, 0.5377], ["O", 0.9267, 0.0751, 0.736], ["O", 0.7006, 0.6181, 0.911], ["Ti", 0.8926, 0.3792, 0.4906], ["O", 0.1647, 0.9101, 0.9563], ["P", 0.8293, 0.5997, 0.8981], ["O", 0.6042, 0.5872, 0.4436], ["O", 0.3792, 0.3685, 0.5788], ["O", 0.2576, 0.0129, 0.8382], ["Ti", 0.3005, 0.2323, 0.5802], ["O", 0.5319, 0.9931, 0.4704], ["O", 0.6014, 0.9418, 0.6845], ["O", 0.9927, 0.668, 0.696], ["O", 0.3732, 0.0174, 0.9642], ["P", 0.6314, 0.079, 0.4754], ["O", 0.061, 0.7461, 0.9249], ["O", 0.1916, 0.628, 0.785], ["O", 0.7648, 0.9313, 0.8993], ["O", 0.3437, 0.5843, 0.5715], ["O", 0.9229, 0.2106, 0.4859], ["O", 0.7628, 0.7181, 0.7387], ["O", 0.3853, 0.24, 0.5081], ["O", 0.0958, 0.3364, 0.693], ["O", 0.1326, 0.5548, 0.9631], ["Ti", 0.0809, 0.2486, 0.6469], ["P", 0.5548, 0.1043, 0.6036], ["Ti", 0.2898, 0.0255, 0.7844], ["O", 0.9241, 0.1746, 0.8001], ["O", 0.2681, 0.7449, 0.844], ["O", 0.9338, 0.7034, 0.5197], ["O", 0.7506, 0.0767, 0.7746], ["O", 0.2305, 0.9846, 0.7306], ["O", 0.3267, 0.86, 0.7745], ["P", 0.0813, 0.8747, 0.9252], ["O", 0.821, 0.2666, 0.7411], ["O", 0.224, 0.7642, 0.7166], ["P", 0.1378, 0.4337, 0.7195], ["O", 0.1347, 0.9149, 0.8852], ["O", 0.1784, 0.3586, 0.891], ["P", 0.6348, 0.0768, 0.6866], ["O", 0.0459, 0.4894, 0.7448], ["O", 0.7898, 0.1224, 0.855], ["P", 0.5375, 0.8722, 0.7184], ["O", 0.7263, 0.4631, 0.5966], ["O", 0.8175, 0.4679, 0.8798], ["O", 0.1531, 0.6443, 0.4416], ["O", 0.1673, 0.1347, 0.9782], ["P", 0.2642, 0.2964, 0.7826], ["O", 0.9762, 0.4802, 0.8269], ["O", 0.1954, 0.344, 0.8189], ["O", 0.5637, 0.4828, 0.8134], ["O", 0.5881, 0.134, 0.6495], ["O", 0.601, 0.0038, 0.8357], ["P", 0.3671, 0.3476, 0.4856], ["O", 0.4267, 0.0749, 0.7815]]}, "definitions": "The barrier for holes is the channel's valence edge less the insulator's, and that for electrons is the insulator's conduction edge less the channel's. By our own rule, the glass's valence edge passes over one filled level for every 20 anions, which in oxides usually puts it 0.2 to 0.7 eV under the highest, and with nitrogen can put it further. Its conduction edge passes over up to as many empty levels that are spread over fewer than ten atoms.", "notes_on_the_results": {"caveats": ["The channel has next to no gap in this calculation, and any that the real one has would lower the barrier for electrons."], "why_null": "Most of this design's stacks have no gap, so charge can cross their interfaces and pin the line-up. The mean barriers are left null, as are those of each stack with no gap."}, "run_times": ["r²SCAN and HSE06 on the channel's crystal in our DFT code (8 atoms): 55 s on 16 vCPUs (Intel Xeon).", "melt, quench and vibrations of the glass with PET-MAD, 6 runs (107 atoms): 1,302 to 2,799 s each on 4 vCPUs (AMD EPYC, Intel Xeon).", "r²SCAN relaxation of the glass in our DFT code, 6 runs (107 atoms): 359 to 962 s each on 16 vCPUs (AMD EPYC).", "levels of the glass in our DFT code, once with HSE06 and twice with dielectric-dependent PBE0, 6 runs (107 atoms): 219 to 554 s each on 16 vCPUs (AMD EPYC, Intel Xeon).", "melt and quench of the insulator on the channel with PET-MAD, 10 runs (238 atoms): 815 to 1,969 s each on 16 vCPUs (AMD EPYC, Intel Xeon).", "r²SCAN relaxation of the stack in our DFT code, 10 runs (238 atoms): 345 to 778 s each on 16 vCPUs (AMD EPYC, Intel Xeon)."]}